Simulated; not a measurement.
{"formula": "C16H24AgKN4O12", "space_group": "I4/m", "property": "refractive index and optical absorption", "method": {"name": "r²SCAN+rVV10 by independent particles, moved to HSE06's gap, without excitons, local fields, phonons or spin–orbit coupling", "program": "dft", "known_error": "In our tests on 54 crystals with direct gaps over 1.2 eV, it missed the refractive index measured below the gap by 3% on average, while Abbe numbers were about a quarter too high, and absorption near the edge was often only half the measured."}, "notes": ["Local fields would lower the index and the absorption most for light polarised perpendicular to its chains.", "The onsets share the error of HSE06's gap. In our tests on 80 compounds of Cu or Ag, HSE06 missed the measured gap by 0.35 eV on average, and was usually too narrow.", "Coordinates of k are in the reciprocal axes of the conventional cell.", "The remaining notes are on the crystal's structure and ground state.", "r²SCAN+rVV10 puts Cu's and Ag's filled d levels too high, so such a compound's gap is typically 0.6 to 1.1 eV too narrow, and can close."], "structure": {"cell": {"a": 11.242, "c": 8.331}, "sites": [["K", "2a", 0, 0, 0], ["Ag", "2b", 0, 0, 0.5], ["C", "16i", 0.0877, 0.2288, 0.3638], ["C", "16i", 0.1335, 0.3506, 0.4085], ["O", "8h", 0.1445, 0.3568, 0], ["O", "16i", 0.0735, 0.1898, 0.2275], ["N", "8h", 0.3337, 0.5641, 0], ["H", "16i", 0.0737, 0.4175, 0.3586], ["H", "16i", 0.1211, 0.3064, 0.0898], ["H", "16i", 0.1362, 0.7213, 0.1446]], "relaxed_in": "r²SCAN+rVV10", "starting_structure": "a measured one from the Crystallography Open Database"}, "values": {"refractive_index_at_long_wavelengths": 1.7, "electronic_permittivity": 2.9, "refractive_index_at_589_nm": 1.74, "refractive_index_at_589_nm_by_polarisation": {"across c": 1.7, "along c": 1.83}, "birefringence_at_long_wavelengths": 0.131, "birefringence_at_589_nm": 0.128, "abbe_number": 23, "onset_of_direct_absorption_at_1_per_μm_eV": 3.41, "onset_above_band_gap_eV": 0.0, "onset_of_direct_absorption_at_10_per_μm_eV": 3.92, "direct_absorption_at_589_nm_per_μm": 0, "efficiency_of_an_ideal_solar_cell_0.5_μm_thick_by_direct_absorption_percent": 1.3}, "ground_state": {"method": "r²SCAN+rVV10", "program": "dft", "energy_above_hull_meV_per_atom": 162, "magnetic_order": "none"}, "notes_on_the_results": {"notes": ["Every transition is moved up by 1.19 eV, which makes the least direct gap 3.41 eV, as in HSE06. That is also its band gap.", "The transition across r²SCAN+rVV10's least direct gap, at the zone-boundary point k = (1, 0, 0), is weak: its Kane energy 2|p|²/m is 0.05 eV, as a mean over polarisations (0.00 across c and 0.16 along c). The first transition at that point whose mean Kane energy is 1 eV or more lies 2.57 eV higher.", "Some polarisation reaches 1 per μm at 3.41 eV, and each has done so by 3.62 eV. But they don't all reach it at once until 5.89 eV. By axis, it is first reached at 3.61 eV across c and 3.41 eV along c.", "Up to 10 eV, the mean ε₂, smoothed, has peaks of 1.8 at 4.3 eV, 3.6 at 6.0 eV, 5.2 at 6.9 eV and 1.5 at 8.1 eV.", "The remaining notes are on the crystal's structure and ground state.", "Its volume ends 6% smaller than in the measured structure from which it began. The calculation leaves out thermal and zero-point expansion."]}, "run_times": {"this_property": ["HSE06 single point with band energies (58 atoms, 3×3×3 k-mesh, bands at 4 k-points): 55 s on 16 vCPUs (AMD EPYC).", "r²SCAN+rVV10 single point with independent-particle optics, 2 runs (58 atoms, 32 k-points): 26 s (1 k-point for the optics, 74 empty bands) and 4.5 min (133 empty bands) on 16 vCPUs (AMD EPYC).", "Together these used 93 vCPU-minutes."]}}